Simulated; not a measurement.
{"formula": "CeAuGe", "space_group": "P6_3mc", "property": "plasma frequency and Fermi velocity", "method": {"name": "r²SCAN", "program": "The DFT code and BoltzTraP2 26.3.1", "known_error": "In our tests on 28 metals, its plasma frequencies missed the measured ones by 13% in the median and were mostly too high, most of all in the magnets Fe and FeSn, at 1.7 and 2.6 times the measured."}, "notes": ["BoltzTraP2 interpolated the bands from 858 irreducible k-points. The sums over the Fermi surface are at 300 K, without spin–orbit coupling. The plasma frequency is Drude's, unscreened. All electrons are taken to have one mean free path λ, which isn't calculated. Correlations that make electrons heavier are left out.", "These are the figures of the magnetic order that is given, and can change much with that order.", "Where Ce's 4f states lie at the Fermi level, their correlation can make the real velocity and plasma frequency far lower.", "The remaining notes are on the crystal's structure and ground state.", "r²SCAN leaves the 4f electron of trivalent Ce at the Fermi level, which can make an insulator a metal. A partly filled 4f shell has several states in r²SCAN, and a calculation can end in one that is up to 0.1 eV per atom above the lowest.", "r²SCAN can give a metal moments that are too large, or that the real one lacks, and can choose the wrong order."], "caution": "Some of these results are doubtful; see the notes after them.", "structure": {"cell": {"a": 4.47, "c": 8.046}, "sites": [["Ce", "2a", 0, 0, 0], ["Au", "2b", "1/3", "2/3", 0.2355], ["Ge", "2b", "1/3", "2/3", 0.7744]], "relaxed_in": "r²SCAN", "starting_structure": "a measured one from the Crystallography Open Database"}, "values": {"plasma_frequency_eV": 0.56, "rms_fermi_velocity_1e5_m_per_s": 1.87, "resistivity_times_mean_free_path_1e-16_ohm_m2": 339, "lowest_plasma_frequency_eV": 0.32, "highest_plasma_frequency_eV": 0.65, "resistivity_times_mean_free_path_along_best_axis_1e-16_ohm_m2": 264, "resistivity_times_mean_free_path_along_worst_axis_1e-16_ohm_m2": 798}, "ground_state": {"method": "r²SCAN", "program": "dft", "energy_above_hull_meV_per_atom": 0, "magnetic_order": "antiferromagnetic", "kind_of_order_is_decided_in_this_method": false}, "notes_on_the_results": {"notes": ["The plasma frequency is 0.65 eV in the ab plane and 0.32 along c, with a root mean square of 0.56. On their own k-mesh, these sums have 0.081 states per eV and atom at the Fermi level.", "The resistivity times λ is 264 × 10⁻¹⁶ Ω m² in the ab plane and 798 along c, with a harmonic mean of 339.", "In this method it has few carriers, whose number rests on a slight overlap of the bands, so these figures are only rough.", "The remaining notes are on the crystal's structure and ground state.", "The magnetic order is undecided, since the states that were compared may fill their orbitals differently.", "Spin–orbit coupling takes the ground state's density of states at the Fermi level from 0.08 to 0.22 per eV per atom."]}, "run_times": {"this_property": ["r²SCAN single point with band energies, 8 runs (12 atoms, 432 k-points, spin-polarised): from 2.7 min (bands at 60 k-points) to 5.1 min (bands at 429 k-points) on 16 vCPUs (AMD EPYC), summing to 35 min.", "BoltzTraP2, band interpolation and Boltzmann transport, 4 runs (12 atoms): from 3 s (16 bands, 60 irreducible k-points) to 8 s (20 bands, 858 irreducible k-points) on 4 vCPUs, summing to 22 s.", "Together these used 9.4 vCPU-hours."]}}